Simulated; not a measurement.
{"formula": "La3AuGe2", "space_group": "Pnma", "property": "relaxed structure and formation energy", "method": {"name": "r²SCAN", "program": "our DFT code", "known_error": "On alloys and other crystals with few anions or none in our tests, it missed measured formation enthalpies by 0.05 eV per atom and volumes by 1.5% on average. Its competing phases and elements may have used any of our builds. Put on one zero, their energies agreed within 0.13 meV per atom in nine of ten, but about one magnetic run in fifty ended in another state."}, "notes": ["The values with spin–orbit coupling rest on a further run, with no atom moved and the spins started along c. All the others leave it out. In our tests on six compounds, our DFT code and VASP differed by 0.01 eV per atom on average in the coupling's effect on the formation energy.", "The hull is built from a list of measured and predicted phases of these elements, in the same method. Most of those were relaxed by a learned potential and then loosely by DFT, which in a few left the potential's cell as it was.", "In our tests the cohesive energies of 22 transition metals missed by 0.4 eV per atom on average, and a compound carries its elements' errors in proportion.", "The states at the Fermi level are averaged over about 0.1 eV.", "A label such as La1 counts that element's sites, in the structure's order.", "The formation energy is relative to double hcp La, fcc Au and diamond Ge.", "Our list of phases has no other structure of this formula, so none was compared.", "r²SCAN can give a metal moments that are too large, or that the real one lacks, and can choose the wrong order."], "structure": {"cell": {"a": 12.323, "b": 4.462, "c": 12.225}, "sites": [["La", "4c", 0.0544, 0.25, 0.125], ["La", "4c", 0.2056, 0.25, 0.8097], ["La", "4c", 0.3749, 0.25, 0.0617], ["Au", "4c", 0.1295, 0.25, 0.3722], ["Ge", "4c", 0.311, 0.25, 0.5017], ["Ge", "4c", 0.4809, 0.25, 0.8161]], "relaxed_in": "r²SCAN", "before_relaxation": {"source": "a guess, made by putting other elements into a known structure and scaling its cell", "space_group": "Pnma", "cell": {"a": 12.283, "b": 4.435, "c": 12.229}, "sites": [["La", "4c", 0.0573, 0.25, 0.1242], ["La", "4c", 0.2079, 0.25, 0.8046], ["La", "4c", 0.3769, 0.25, 0.0613], ["Au", "4c", 0.1294, 0.25, 0.3698], ["Ge", "4c", 0.3064, 0.25, 0.494], ["Ge", "4c", 0.4735, 0.25, 0.8174]]}}, "values": {"formation_energy_eV_per_atom": -0.9, "energy_above_hull_meV_per_atom": 63, "cohesive_energy_eV_per_atom": 4.73, "band_gap_eV": 0.0, "states_at_fermi_level_per_eV_per_atom": 0.48, "unenhanced_sommerfeld_coefficient_mJ_per_K2_per_mol_of_atoms": 1.13, "density_g_per_cm3": 7.5, "volume_Å3_per_atom": 28.01, "magnetic_order": "ferromagnetic", "kind_of_order_is_decided_in_this_method": true, "net_moment_μB_per_formula_unit": 1.79, "formation_energy_with_spin_orbit_eV_per_atom": -0.911, "band_gap_with_spin_orbit_eV": 0.0, "states_at_fermi_level_with_spin_orbit_per_eV_per_atom": 0.5, "dimensions_of_bonding": 3, "is_polar": false, "nearest_neighbours_Å": {"Au–Ge": 2.7, "La–Au": 3.11}, "neighbours": {"La1": "1 Au at 3.16 Å, 5 Ge (2 at 3.16, 2 at 3.26 and 1 at 3.38 Å) and 5 La (2 at 3.99, 2 at 4.01 and 1 at 4.02 Å)", "La2": "2 Au at 3.11 Å, 5 Ge (4 at 3.17 to 3.39 and 1 at 3.98 Å) and 5 La (1 at 3.72, 2 at 3.89 and 2 at 3.99 Å)", "La3": "3 Au (2 at 3.22 and 1 at 3.24 Å), 5 Ge (2 at 3.22, 1 at 3.27 and 2 at 3.28 Å) and 6 La at 3.72 to 4.09 Å", "Au": "3 Ge (2 at 2.70 and 1 at 2.74 Å) and 6 La at 3.11 to 3.24 Å", "Ge1": "1 Au at 2.74 Å and 8 La (7 at 3.16 to 3.38 and 1 at 3.98 Å)", "Ge2": "2 Au at 2.70 Å (111° apart) and 7 La at 3.17 to 3.39 Å"}, "lowest_mixture_of_other_formulas": [{"formula": "La4Ge3", "space_group": "I-43d", "share_of_atoms": 0.583, "formation_energy_eV_per_atom": -0.974, "structure_is_by_analogy": true}, {"formula": "LaAuGe", "space_group": "P6_3mc", "share_of_atoms": 0.25, "formation_energy_eV_per_atom": -0.977, "structure_is_from": "the Materials Project"}, {"formula": "LaAu", "space_group": "Cmcm", "share_of_atoms": 0.167, "formation_energy_eV_per_atom": -0.9, "structure_is_from": "the Materials Project"}], "energy_above_that_mixture_meV_per_atom": 63}, "notes_on_the_results": {"notes": ["DFT reaches this structure both by itself and after a learned potential has taken the relaxation's first steps. No distortion of lower symmetry was looked for, except any that an order of spins or orbitals brings, so the crystal may be unstable against one."]}, "run_times": {"relaxation_and_ground_state": ["The learned potential PET-MAD, first guess at the structure, which DFT may not use (24 atoms): 13 s on 4 vCPUs (Intel Xeon).", "Our DFT code, r²SCAN single point, 3 runs (24 atoms): from 42 s (48 k-points, light settings) to 85 s (20 k-points, spin-polarised) on 4 vCPUs (Intel Xeon), summing to 3.3 min.", "Our DFT code, r²SCAN single point, 34 runs (spin-polarised): from 16 s (24 atoms, 48 k-points, light settings) to 7.0 min (48 atoms, 24 k-points, light settings) on 16 vCPUs, summing to 80 min.", "Our DFT code, r²SCAN relaxation, 3 runs (24 atoms, spin-polarised): from 45 s (24 k-points, 5 steps) to 2.0 min (81 k-points, 7 steps) on 16 vCPUs, summing to 4.0 min.", "Our DFT code, r²SCAN single point with band energies (24 atoms, 126 k-points, bands at 74 k-points, spin-polarised): 2.9 min on 16 vCPUs (Intel Xeon).", "Our DFT code, r²SCAN single point with density of states (24 atoms, 32 k-points, 256-point k-mesh for the density of states, spin-polarised): 61 s on 16 vCPUs (Intel Xeon).", "Our DFT code, r²SCAN+SOC single point with density of states (24 atoms, 32 k-points, 256-point k-mesh for the density of states): 6.7 min on 16 vCPUs (Intel Xeon).", "Together these used 25 vCPU-hours."]}}